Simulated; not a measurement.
{"formula": "YAlSi", "space_group": "P-6m2", "property": "optical response and colour of a metal", "method": {"name": "r²SCAN", "program": "dft", "known_error": "In our tests on 21 metals, its reflectance near 633 nm missed the measured one by 4 percentage points in the median, but by 19 to 28 in copper, TiN and AuAl₂, and in an earlier test by 38 in VN."}, "notes": ["The spectrum is that of independent particles, without local fields or spin–orbit coupling. The free electrons' damping isn't calculated, but taken as 0.1 eV. The transitions between bands are smeared by 0.1 eV, and their lifetimes, which would smooth peaks and dips, are left out.", "A reflectance is a flat surface's at normal incidence, and the colour is that of its mirror reflection in daylight. They and ε are means over polarisations. The film is free-standing and has that mean ε, and the sunlight is AM1.5G. The sphere is far smaller than the wavelength, and a value for a range is a mean over photon energy.", "The lowest plasmon is taken as the first energy at which ε₁ rises through zero with an ε₂ under 2, or under 5 if that zero is sharp. The strongest peak of energy loss can lie far higher. Over 8 eV ε₁ often grazes zero, so the plasmon can be many eV wide, and another zero could have counted. Its energy hasn't been tested against measurement."], "structure": {"cell": {"a": 4.166, "c": 4.009}, "sites": [["Y", "1a", 0, 0, 0], ["Al", "1d", "1/3", "2/3", 0.5], ["Si", "1f", "2/3", "1/3", 0.5]], "relaxed_in": "r²SCAN", "starting_structure": "a calculated one from the Alexandria database"}, "values": {"unscreened_plasma_energy_of_free_electrons_eV": 2.16, "least_unscreened_plasma_energy_over_polarisations_eV": 2.09, "polarisation_of_plasmon_and_onset": "none, as they are those of the mean ε", "lowest_plasmon_eV": 15.29, "interband_onset_eV": null, "reflectance_percent": {"450 nm": 47, "550 nm": 61, "633 nm": 60, "650 nm": 59}, "permittivity_at_633_nm": {"ε1": 1.1, "ε2": 33}, "interband_ε2": {"0.5 eV": 60, "0.75 eV": 56, "1 eV": 37, "1.25 eV": 29, "1.5 eV": 26, "2 eV": 32, "3 eV": 12, "5 eV": 9.2}, "colour_CIELAB": {"L*": 82, "a*": -2, "b*": 11, "C*": 12}, "sunlight_absorbed_by_an_opaque_piece_percent": 43, "daylight_through_a_10_nm_film_percent": 20, "width_of_hyperbolic_range_eV": 0.0, "absorption_of_a_small_sphere_in_water_um2_per_um3": {"400 to 700 nm": 15, "700 to 1350 nm": 4.4}, "mean_interband_ε2_from_800_to_2500_nm": 41}, "ground_state": {"method": "r²SCAN", "program": "dft", "energy_above_hull_meV_per_atom": 7, "magnetic_order": "none"}, "notes_on_the_results": {"notes": ["The free electrons' plasma energy is 2.16 eV (2.2 across c and 2.1 along c). The mean ε₁ first rises through zero at 0.21 eV, but with an ε₂ of 86 that is too damped to count as a plasmon. The lowest zero that is sharp, or has little loss, is the plasmon at 15.29 eV.", "Up to 8 eV, the mean ε₂ of the transitions between bands has local peaks of 67 at 0.6 eV and 18 at 3.9 eV. It is already over 1 at 0.3 eV, the lowest energy that is looked at, so no onset is given. A clear window, in which it stays under 1 just above the plasmon, is looked for only where the plasmon lies under 5 eV.", "At 633 nm, depending on the polarisation, it reflects 58% across c and 65% along c, a contrast of 7 points.", "The absorption of a small sphere of it in water has no strong, clear peak between 0.5 and 5 eV, but rises to 54 μm² per μm³ by 5 eV. The sphere's plasmon needs ε₁ near −3.5 and a small ε₂.", "From 2.64 eV to 3.89 eV, ε₁ is negative for one polarisation and positive for another, and that is the widest of several such stretches. But to count as hyperbolic it has to be larger in size than ε₂ in both, and no such range is 0.05 eV wide. Within that stretch it comes nearest at 3.10 eV, where ε is 3.4 + 12i across c and −3.2 + 12i along c.", "The remaining notes are on the crystal's structure and ground state.", "The crystal lies 7 meV per atom above another structure of this formula, a measured one (COD 1533018) in space group Cmcm."]}, "run_times": {"this_property": ["r²SCAN single point with independent-particle optics (3 atoms, 11×11×11 k-mesh, 34 bands, k·p interpolation between the k-points): 30 s on 4 vCPUs (Intel Xeon)."]}}